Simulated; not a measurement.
{"formula": "Ac2IrHg", "space_group": "R-3m", "property": "orbital make-up of the electronic states", "method": {"name": "r²SCAN, with Löwdin's projections of the states", "program": "our DFT code", "known_error": "In our tests on 61 crystals, our DFT code and VASP agreed within 0.05 eV on a centre and 1 point on a share nine times in ten, but another choice of orbitals often changes a share by 10 to 60% of itself, and typically moves a centre by 0.1 eV, or by 0.3 for an early metal's d and 0.7 for a metal's p."}, "notes": ["Our DFT code projects the states on free atoms' orbitals, made orthogonal by Löwdin's method, and our own script averages over energy, so counts and shares are approximate.", "A shell's centre is the mean energy of the middle 80% of its filled states, over all its element's atoms, and its marks are the means around their 10% and 90% points. Its count includes its share of the bonds, so a formally empty shell has one too.", "Energies are from the Fermi level, and states are counted down to −12 eV, or −17 for Ac 6d and Hg 5d. A shell may have gaps between its marks, so its centre is a mean and needn't be a level. Weight in a distant band can pull a mark far out, and the centre too.", "Densities of states are of both spins, and are converged to about 5%, except beside narrow peaks and in dips. Those at the Fermi level are averaged over about 0.1 eV, so beside a steep edge they take in its tail.", "The rest of the states lies in shells that aren't named, such as most elements' outer s, or in no orbital, as between the atoms. Most metals' empty p shells aren't projected on, so their neighbours' counts and shares take in part of that weight.", "The d shell of Ac is wide enough to take in part of the neighbours' states, so its weight in the filled states and at the Fermi level can be too high.", "The f shell of Ac is empty in the free atom, so its count is mixed in from other states, and its weight in the filled states and at the Fermi level depends much on the projection.", "These states are calculated without spin–orbit coupling, which would split Hg 5d and Ir 5d."], "structure": {"cell": {"a": 4.355, "c": 24.234}, "sites": [["Ac", "6c", 0, 0, 0.2666], ["Ir", "3a", 0, 0, 0], ["Hg", "3b", 0, 0, 0.5]], "relaxed_in": "r²SCAN", "starting_structure": "a calculated one from the Alexandria database"}, "values": {"filled_shells": {"Ac 6d": {"electrons_per_atom": 2.2, "centre_eV": -2.29, "lower_mark_eV": -5.6, "upper_mark_eV": -0.3}, "Ac 5f": {"electrons_per_atom": 0.4, "centre_eV": -2.11, "lower_mark_eV": -4.6, "upper_mark_eV": -0.3}, "Ir 5d": {"electrons_per_atom": 8.0, "centre_eV": -2.36, "lower_mark_eV": -3.0, "upper_mark_eV": -1.9}, "Hg 5d": {"electrons_per_atom": 9.9, "centre_eV": -7.77, "lower_mark_eV": -7.9, "upper_mark_eV": -7.6}}, "states_at_the_fermi_level_per_eV_per_atom": 0.82, "mean_states_per_eV_per_atom_in_ranges_from_the_fermi_level": {"−1.5 to 0 eV": 0.47, "−0.3 to 0 eV": 0.73, "0 to 0.3 eV": 0.58, "0 to 1.5 eV": 0.85}, "shares_at_the_fermi_level_percent": {"Ac 6d": 53, "Ac 5f": 10, "Ir 5d": 6, "the rest": 31}, "states_at_the_fermi_level_per_eV_per_atom_of_its_element": {"Ac 6d": 0.87, "Ac 5f": 0.16, "Ir 5d": 0.19, "Hg 5d": 0.01}}, "ground_state": {"method": "r²SCAN", "program": "our DFT code", "energy_above_hull_meV_per_atom": 0, "magnetic_order": "none"}, "notes_on_the_results": {"notes": ["Within 1.5 eV of the Fermi level the density of states, per eV and atom and averaged over about 0.1 eV, is highest (1.31) at +0.85 eV. Within 1.5 eV of the Fermi level it is lowest (0.16) at the lower end of that range."]}, "run_times": {"this_property": ["Our DFT code, r²SCAN single point with density of states (4 atoms, 10×10×10 k-mesh, 18×18×18 k-mesh for the density of states): 34 s on 16 vCPUs (Intel Xeon)."]}}